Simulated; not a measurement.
{"fragment": "AlCl2", "formula": "AlCl2", "face": "θ-CuAl₂(101)", "about": "Part of a network of reactions for the thermal atomic layer deposition of CuAl2 on itself. The slab was cut from the crystal at rev-vdW-DF2's lattice (a = 6.044, c = 4.870 Å), and is 6.3 Å thick, with its lowest 42% of atoms held and Al and Cu outermost. In rev-vdW-DF2 its surface energy is 20% above that of the lowest face that was tried, (001), at chemical potentials midway between those of the film's equilibria with its two neighbouring solids. In rev-vdW-DF2's tests of this slab with Cl, CO and an adatom, a finer k-mesh than the energies' moved an energy of adsorption by up to 0.03 eV (2.5%), a wider cell (where the site was the same) by 0.01 eV (1.1%), and more held layers by 0.11 eV (10.4%), where the percentages are of those energies' mean size. By rev-vdW-DF2's static energies this ending would take up more Al even at the film's Al-poor limit, so a lone fragment here binds to a face that would probably be partly covered. The film is taken to be this form of the crystal, though it may grow in another, or be amorphous.", "method": "Plane-wave PAW DFT. rev-vdW-DF2 made the structures and vibrations, from starts that learned potentials proposed, and r²SCAN+rVV10, optB88-vdW and RPBE are single points on those structures. optB88-vdW is close kin to rev-vdW-DF2, so their agreement shows little, and RPBE has no dispersion, so it binds large fragments too weakly. A star marks what is adsorbed. Each fragment is alone in its cell on a clean face, where a film that grows is crowded and rough. Energies are electronic, with no zero-point energy unless they say so. The slab is Al48Cu24, with its lowest 30 atoms held, in a cell of 1.41 nm² by 22.5 Å, with a dipole correction. Its k-mesh is 2×2 shifted for structures and 3×3 shifted for energies, which are extrapolated from a Gaussian smearing of 0.2 eV. Each energy had a search for lower electronic states. rev-vdW-DF2's also tested for a magnet, and the other methods have spin only where it found one. Free molecules and solids were relaxed in rev-vdW-DF2 too, in cells and meshes of their own, and each method has one cutoff for them and the slab. Atoms count as bonded within 1.22 times the sum of their covalent radii plus 0.1 Å, and hollows of different stacking aren't told apart. Wavenumbers are with the slab held still, so by the reduced mass the stretch of a bond to one of its atoms is too low, by up to about half where that atom is much the lighter.", "search": "The learned potential PET-MAD relaxed 112 starts, which were made by docking it at random sites. It then tried 64 changes to the lowest. Another learned potential relaxed 144 more starts. DFT relaxed 6 of the proposed structures.", "known_errors": ["Against 9 binding energies of H, O and small molecules on Ru, Rh and Ir, derived from measurements, the mean absolute error was 0.33 eV (29% of the mean size) in rev-vdW-DF2, 0.49 (43%) in r²SCAN+rVV10, 0.33 (29%) in optB88-vdW and 0.29 (25%) in RPBE. In rev-vdW-DF2, all of them were too strong. RPBE's error is mostly that of NH₃ and two alkanes, which it binds too weakly or not at all. In rev-vdW-DF2, 7 differences between them of over 0.2 eV (0.61 on average) were 25% off, and 100% had the right sign. So rev-vdW-DF2 missed our pass mark (0.2 eV and 25%, with differences under 50% off and 85% right in sign). Trends between faces are barely tested. No measured case had a halogen, a precursor or a large ligand, or was on Mo or a compound.", "In all 26 whole reactions that were checked against tabulated enthalpies (of metal halides, carbonyls and RuO₄), all four methods put the way from the gaseous precursor to the film too far uphill, by a mean 1.6 to 1.9 eV a molecule (47% to 57% of the mean size). Their spread doesn't show this error, and how it's shared among the steps is unknown.", "A random 75 early fragments were searched again, about three times as hard and from another seed. In rev-vdW-DF2 that found a state over 0.1 eV lower (3% of a mean formation energy) in 6 of them, by at most 0.8 eV. The larger ones among them had had about 50 to 65 starts on PET-MAD, where later ones have 112."], "first_starts_that_became_something_else_on_PET-MAD": {"AlCl* + Cl*": 16}, "formation_energy_eV": {"reaction": "Al(solid) + 2 HCl(g) → AlCl2* + H2(g)", "rev-vdW-DF2": -3.0, "r²SCAN+rVV10": -3.17, "optB88-vdW": -3.22, "RPBE": -2.43, "range": "0.79 eV, 27% of their mean size (0.22 eV without RPBE)", "signs": "agree"}, "in_rev-vdW-DF2": {"bonded": "Al to 1 Al and 1 Cu; Cl to 1 Al", "bonds_to_the_slab_Å": {"Al1–Cu(s)": [2.36], "Al1–Al(s)": [2.75], "Cl3–Al(s)": [2.6]}, "own_bonds_Å": {"Al1–Cl2": 2.12, "Al1–Cl3": 2.24}, "bader_charge_e": -0.03, "bader_charges_e": {"Al1": 1.63, "Cl2": -0.81, "Cl3": -0.86}, "work_function_eV": {"clean": 4.6, "with_it": 4.96}, "d_band_centre_of_the_bonded_atoms_when_clean_eV": -3.3, "largest_move_of_a_slab_atom_Å": 0.23, "wavenumbers_cm-1": "33 38 59 85 124 140 197 368 510", "poses_and_their_eV_above_it_on_the_structures_mesh": [["Al to 1 Al and 1 Cu; Cl to 1 Al", 0.0], ["Al to 2 Al and 1 Cu; Cl to 1 Al", 0.13]], "structure_Å": "Al1 0.00 0.00 1.78; Cl2 0.99 0.23 3.64; Cl3 -1.92 -1.07 2.21; Cu(s) 1.05 -0.11 -0.34; Al(s) -0.38 2.01 -0.06; Al(s) -3.21 -1.71 0.03"}, "run_times": ["a search for a fragment's poses with the learned potential PET-MAD (75 atoms): 573 s on 16 vCPUs (Intel Xeon).", "relaxations with a learned potential, and not DFT (75 atoms): 17 s on one shared H100.", "rev-vdW-DF2 relaxation of a slab, 7 runs (72 to 75 atoms): 53 to 416 s each on 16 vCPUs (AMD EPYC, Intel Xeon).", "rev-vdW-DF2 single point on a slab, with a search for lower electronic states, 3 runs (72 to 75 atoms): 18 to 276 s each on 16 vCPUs (AMD EPYC, Intel Xeon).", "r²SCAN+rVV10 single point on a slab, with a search for lower electronic states, 2 runs (72 to 75 atoms): 152 to 269 s each on 16 vCPUs (Intel Xeon).", "optB88-vdW single point on a slab, with a search for lower electronic states, 2 runs (72 to 75 atoms): 28 to 79 s each on 16 vCPUs (AMD EPYC, Intel Xeon).", "RPBE single point on a slab, with a search for lower electronic states, 2 runs (72 to 75 atoms): 21 to 41 s each on 16 vCPUs (AMD EPYC, Intel Xeon).", "rev-vdW-DF2 force constants of an adsorbate by finite differences in the DFT code (75 atoms): 254 s on 16 vCPUs (AMD EPYC)."]}